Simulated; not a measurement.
{"formula": "Ba2Pd6Sb", "space_group": "C2/m", "property": "plasma frequency and Fermi velocity", "method": {"name": "r²SCAN", "program": "The DFT code and BoltzTraP2 26.3.1", "known_error": "In our tests on 28 metals, its plasma frequencies missed the measured ones by 13% in the median and were mostly too high, most of all in the magnets Fe and FeSn, at 1.7 and 2.6 times the measured."}, "notes": ["BoltzTraP2 interpolated the bands from 2157 irreducible k-points. The sums over the Fermi surface are at 300 K, without spin–orbit coupling. The plasma frequency is Drude's, unscreened. All electrons are taken to have one mean free path λ, which isn't calculated. Correlations that make electrons heavier are left out."], "values": {"plasma_frequency_eV": 3.41, "rms_fermi_velocity_1e5_m_per_s": 4.0, "resistivity_times_mean_free_path_1e-16_ohm_m2": 18.8, "lowest_plasma_frequency_eV": 2.82, "highest_plasma_frequency_eV": 4.29, "resistivity_times_mean_free_path_along_best_axis_1e-16_ohm_m2": 12.3, "resistivity_times_mean_free_path_along_worst_axis_1e-16_ohm_m2": 27.1}, "structure": {"cell": {"a": 10.49, "b": 5.952, "c": 6.393, "beta": 105.52}, "sites": [["Ba", "4i", 0.368, 0, 0.1853], ["Pd", "4i", 0.1167, 0, 0.6713], ["Pd", "8j", 0.1472, 0.2588, 0.3183], ["Sb", "2a", 0, 0, 0]], "relaxed_in": "r²SCAN", "starting_structure": "a calculated one from the Alexandria database"}, "ground_state": {"method": "r²SCAN", "program": "dft", "energy_above_hull_meV_per_atom": 75, "magnetic_order": "none"}, "notes_on_the_results": {"notes": ["The plasma frequency is 4.29 eV at 19° from the normal to the ab plane, 2.91 at 19° from a and 2.82 along b, with a root mean square of 3.41. On their own k-mesh, these sums have 0.60 states per eV and atom at the Fermi level.", "The resistivity times λ is 12.3 × 10⁻¹⁶ Ω m² at 19° from the normal to the ab plane, 23.9 at 19° from a and 27.1 along b, with a harmonic mean of 18.8."]}, "run_times": {"this_property": ["r²SCAN single point with band energies, 8 runs (9 atoms, 240 k-points): from 10 s (bands at 114 k-points) to 35 s (bands at 826 k-points) on 16 vCPUs, summing to 3.4 min.", "BoltzTraP2, band interpolation and Boltzmann transport, 4 runs (9 atoms, 4 bands): from 4 s (114 irreducible k-points) to 24 s (2,157 irreducible k-points) on 4 vCPUs (Intel Xeon), summing to 40 s.", "Together these used 57 vCPU-minutes."]}}